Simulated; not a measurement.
{"formula": "Ba4Sr", "space_group": "R-3m", "property": "magnetic ground state among collinear orders", "method": {"name": "r²SCAN", "program": "dft", "known_error": "On metals with no moment on V to Ni or in an f shell in our tests, it told rightly whether a magnet has a net moment or is an antiferromagnet in 4 of 7, gave moments to 7 of 18 that have no magnetic order, and made weak magnets' moments several times too large. Its competing phases and elements may have used any of our builds. Put on one zero, their energies agreed within 0.13 meV per atom in nine of ten, but about one magnetic run in fifty ended in another state."}, "notes": ["The polarisation is averaged over about 0.1 eV."], "caution": "Some of these results are doubtful; see the notes after them.", "structure": {"cell": {"a": 7.183, "c": 21.975}, "sites": [["Ba", "6c", 0, 0, 0.1986], ["Ba", "6c", 0, 0, 0.3982], ["Sr", "3a", 0, 0, 0]], "relaxed_in": "r²SCAN", "starting_structure": "a calculated one from the Alexandria database"}, "values": {"magnetic_order": "ferromagnetic", "kind_of_order_is_decided_in_this_method": false, "net_moment_μB_per_formula_unit": 0.23, "magnetisation_T": 0.008, "spin_polarisation_at_fermi_level_percent": 24, "list_of_orders": [{"order": "weak moments", "energy_meV_per_magnetic_atom": -2.3}, {"order": "no moments", "energy_meV_per_magnetic_atom": 7.7}]}, "ground_state": {"method": "r²SCAN", "program": "dft", "energy_above_hull_meV_per_atom": 1}, "notes_on_the_results": {"notes": ["By their coarse meshes of k-points, the list's energies can be several meV off.", "The magnetic order is undecided, since a rougher run with opposed spins, which are slight within the atomic spheres, ended near or below parallel spins and wasn't followed up. The values are for the lowest of the other states. The moment lies between the atoms. DFT often gives a metal weak moments that the real one lacks, so this one's may not be real.", "No state is clearly lower than this one, of those found from seven collinear starts. The list's distances and energies, per Ba or Sr atom, are from rougher runs with fewer k-points, on the structure to which parallel spins first relaxed. With the two compared states relaxed and with the full k-points, the best other state lies 11.6 meV per Ba or Sr atom higher. One rougher run, whose opposed spins are slight within the atomic spheres, ended 0.1 meV per Ba or Sr atom above parallel spins, and isn't counted among the other states. So parallel spins may lead by less or not at all.", "Parallel spins gain 17.9 meV per Ba or Sr atom by a distortion that changes the crystal's symmetry, to which an opposed order led, and the comparison allows for that.", "A distortion to a lower symmetry strains the crystal by up to 1.5%, which is averaged out in the structure that is given."]}}